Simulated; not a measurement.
{"material": "amorphous SiO₂/largely crystalline HfO₂ with an oxide layer of 50% Nb and 50% Tb", "family": "dipole layers between amorphous silica and largely crystalline hafnia", "design": {"dopant": "Nb", "codopant": "Tb", "share": 50}, "added_cations_1e14_per_cm2": {"Nb": 3.63, "Tb": 3.63}, "method": "Learned potentials made this structure. NEP89 quenched the two films, and PET-MAD relaxed them, and then, with every mass set to 25 u, melted the middle of the stack at 5000 K, held it at 3200 K for 4.5 ps, cooled it to 1400 K in 9 ps and then to 100 K, and relaxed it. r²SCAN in our DFT code at 500 eV (PAW, Γ point, dipole correction) then relaxed it for up to 12 steps, towards 0.12 eV/Å. Atoms tagged 0 stayed where the potentials put them, and those tagged 2 moved as one body. The undoped stacks' and crystalline oxides' values were calculated beforehand in our DFT code, with the same PAW files. A threshold shift is the vacuum step of a blank, which is the same stack with a layer of HfO₂, less this stack's. The learned potential is poor for open 4f shells, so it melted Y in place of Tb, and only the DFT relaxation tells the two apart. There Tb is trivalent, with its 4f electrons held in the core, so their levels are left out of the gap.", "check_against_measurements": "This method missed its check: for six elements, differences between mean shifts were 0.32 V off, where 0.25 was allowed and predicting no change gives 0.44. That supports a large change's direction, and not its size. The other quantities are unchecked. No measured shift was compared for Nb. No measured shift was compared for Tb.", "limits": "There is no silicon channel, gate metal or fixed charge, and the layer was put at the interface by hand. The potentials have no explicit long-range electrostatics. PET-MAD's energies favour large dipoles more than r²SCAN's do, so it probably exaggerates differences between layers. The slab's free faces can set its gap. The melt's height is fixed by an assumed volume for each oxide, which the added thickness mostly repeats.", "note": "This is one small glass. Its step scatters from glass to glass by 0.6 to 1.2 V, depending on the layer, so only the mean of many is a prediction. A state's shares are as our DFT code divides it among the atoms, and another division would give other shares.", "caution": "Some of these results are doubtful; see the notes after them.", "zero_of_the_shifts": "The blank only adds HfO₂ to HfO₂, which should shift nothing, yet its vacuum step lies 0.26 ± 0.05 V from that of the stack with no layer, for an unknown cause. So the zero of these shifts is unsure by about that much, and those from the blank were mostly more negative than the measured ones. This layer's mean shift is negative from the blank and positive from the stack with no layer, so the calculation doesn't show which way it moves a threshold.", "threshold_shift_of_all_cells_V": {"mean": -0.138, "standard_error": 0.072, "cells": 128, "mean_from_the_stack_with_no_layer": 0.127}, "r2SCAN": {"vacuum_step_hafnia_less_silica_eV": -2.522, "slab_gap_eV": 3.265, "highest_filled_state_shares": {"O": 0.93, "Si": 0.04, "Hf": 0.0, "Tb": 0.02, "Nb": 0.0}, "lowest_empty_state_shares": {"O": 0.33, "Si": 0.01, "Hf": 0.08, "Tb": 0.02, "Nb": 0.56}, "threshold_shift_V": 1.748, "largest_force_left_eV_per_angstrom": 0.077, "dopants": {"Nb": {"effective_coordination_number": 4.37, "oxygen_bond_angstrom": 1.892, "share_of_its_oxygens_on_Si": 0.22, "share_of_its_oxygens_on_Hf": 0.5}, "Tb": {"effective_coordination_number": 4.96, "oxygen_bond_angstrom": 2.237, "share_of_its_oxygens_on_Si": 0.41, "share_of_its_oxygens_on_Hf": 0.45}}, "Si_O_Si_bridges": 41, "oxygens_on_one_Si": 14, "O_O_bonds": 0}, "structure_from_the_learned_potentials": {"cell_angstrom": [10.5, 10.5, 29.0], "elements": "O O O O O O Si O O O O Si O Si O O O O O O Si Si O O O Si O O Si Si O O Si O O O Si Si O O O Si O Si O Si O O O O O Si Si Si O O Si Si O Si O Si O Si O O O Si O O O Si O O O Hf O O O Hf Hf Hf O O O Hf Hf O O O O O O O O O O O Hf O O Hf O Hf O Hf O O Hf Hf O O Hf O O Hf Hf Hf O O O O O Hf Hf Hf O O O O O O Hf O O O Hf Hf O O Hf Hf O O O Tb O O Nb Nb Tb Nb O Nb O O O O O O O O O Tb Tb O O O", "tags": "100011010110110101000100011010111101001101001011100110001101101100100010121122221211212212122221111112212112212121122112222121111212211211122212111111111111111111111111", "positions_angstrom": [[0.708, 6.887, 14.701], [0.661, 9.747, 8.009], [6.392, 0.08, 5.745], [7.056, 6.276, 7.634], [0.413, 1.083, 13.088], [6.591, 4.555, 9.619], [3.548, 4.322, 8.256], [5.174, 2.076, 13.332], [1.014, 5.761, 5.386], [2.411, 4.124, 14.627], [5.044, 4.475, 14.397], [2.032, 4.522, 5.685], [2.39, 5.332, 11.85], [6.876, 9.328, 9.774], [0.21, 8.219, 5.891], [8.75, 2.307, 9.363], [8.786, 9.761, 6.734], [3.518, 5.463, 9.388], [6.623, 9.384, 8.159], [3.448, 2.837, 8.904], [7.683, 5.137, 8.565], [6.048, 3.388, 13.742], [4.848, 4.446, 7.287], [6.923, 8.059, 5.809], [3.56, 4.6, 5.034], [10.266, 6.201, 9.373], [4.588, 4.112, 11.251], [0.083, 6.417, 7.798], [1.672, 9.966, 9.317], [8.781, 2.547, 7.759], [7.916, 0.037, 10.004], [2.891, 0.93, 12.264], [3.752, 4.504, 15.372], [2.223, 8.748, 10.169], [0.452, 0.403, 5.631], [8.436, 1.594, 12.006], [10.4, 6.648, 6.188], [6.131, 1.59, 6.312], [1.365, 2.902, 11.506], [10.309, 7.556, 10.26], [1.228, 3.154, 5.236], [1.365, 1.308, 11.753], [7.602, 1.926, 6.871], [0.953, 1.858, 6.198], [0.573, 4.996, 10.099], [5.069, 4.354, 5.68], [8.738, 5.77, 9.576], [7.708, 8.094, 10.483], [6.38, 2.192, 10.533], [2.431, 1.623, 6.807], [10.278, 2.245, 7.252], [3.933, 1.054, 13.55], [7.869, 1.544, 10.492], [3.51, 1.493, 7.999], [5.62, 2.829, 5.36], [5.017, 1.381, 7.465], [9.109, 7.933, 11.297], [6.115, 3.739, 10.937], [8.871, 6.285, 5.701], [3.773, 5.509, 11.01], [0.974, 0.532, 10.4], [7.275, 6.494, 6.043], [6.81, 3.974, 12.422], [1.061, 4.49, 11.557], [2.263, 4.556, 7.297], [8.531, 4.134, 7.627], [5.497, 9.57, 10.488], [10.399, 9.663, 6.564], [6.222, 5.468, 5.288], [3.064, 0.186, 8.808], [4.447, 6.843, 11.518], [7.186, 9.444, 6.624], [8.352, 6.569, 15.263], [4.011, 10.265, 23.954], [9.068, 7.507, 18.312], [9.349, 8.656, 19.813], [9.248, 2.618, 21.953], [7.508, 7.825, 23.909], [7.513, 10.267, 23.957], [5.759, 3.866, 23.537], [5.919, 2.823, 19.877], [7.51, 1.207, 22.432], [8.932, 5.16, 17.646], [7.513, 1.327, 20.261], [4.009, 2.572, 23.904], [7.545, 6.824, 17.079], [4.014, 6.452, 22.431], [9.261, 0.088, 22.143], [3.92, 1.403, 20.408], [4.008, 5.015, 23.962], [2.888, 7.405, 17.974], [2.254, 2.612, 21.951], [0.514, 5.012, 23.966], [9.256, 7.866, 21.951], [5.763, 0.089, 22.139], [3.585, 5.933, 16.119], [8.465, 2.32, 17.622], [5.718, 6.87, 18.238], [2.185, 3.405, 19.88], [7.667, 6.621, 20.365], [9.072, 0.38, 15.32], [5.763, 9.117, 23.529], [5.756, 2.615, 21.949], [4.035, 5.55, 18.126], [7.509, 5.016, 23.966], [9.289, 2.202, 19.692], [6.667, 4.897, 16.776], [0.504, 2.57, 23.907], [9.258, 3.866, 23.541], [5.556, 8.063, 19.891], [5.762, 5.336, 22.147], [3.835, 9.123, 19.917], [7.51, 6.455, 22.437], [4.064, 6.595, 20.321], [7.228, 9.19, 19.539], [2.264, 9.114, 23.529], [0.514, 6.449, 22.434], [8.914, 0.155, 13.232], [2.454, 2.141, 18.449], [2.27, 7.861, 21.945], [7.503, 2.573, 23.909], [4.018, 7.822, 23.902], [9.262, 5.34, 22.154], [2.172, 7.415, 19.792], [4.01, 1.203, 22.429], [9.139, 5.422, 19.594], [0.239, 6.689, 20.298], [5.559, 0.473, 16.086], [0.634, 1.352, 20.293], [0.519, 7.82, 23.901], [9.386, 0.015, 18.487], [2.262, 5.334, 22.144], [9.261, 9.118, 23.534], [7.778, 3.826, 19.815], [7.056, 8.802, 16.568], [0.512, 10.261, 23.96], [3.875, 1.554, 16.918], [2.515, 0.186, 19.504], [4.359, 4.011, 19.551], [2.259, 0.086, 22.14], [0.509, 1.202, 22.434], [2.26, 3.865, 23.537], [0.037, 3.842, 19.751], [5.763, 7.864, 21.945], [3.09, 10.368, 17.631], [7.113, 0.232, 17.901], [4.609, 8.168, 15.248], [7.22, 9.642, 13.727], [5.898, 9.436, 15.049], [8.105, 3.772, 16.397], [3.885, 8.873, 11.51], [9.762, 6.027, 14.095], [2.218, 5.251, 19.064], [10.304, 0.228, 16.69], [0.969, 9.131, 19.662], [9.6, 4.188, 15.229], [4.016, 3.662, 16.783], [4.498, 10.04, 13.554], [5.558, 1.757, 18.242], [9.072, 6.813, 12.512], [7.157, 2.989, 14.889], [0.727, 1.758, 16.411], [9.567, 9.262, 12.091], [0.805, 2.869, 14.482], [2.538, 7.901, 15.942], [0.821, 9.315, 16.275], [3.182, 1.444, 14.951], [0.097, 4.593, 12.882]]}, "structure_after_r2SCAN": {"cell_angstrom": [10.5, 10.5, 29.0], "elements": "O O O O O O Si O O O O Si O Si O O O O O O Si Si O O O Si O O Si Si O O Si O O O Si Si O O O Si O Si O Si O O O O O Si Si Si O O Si Si O Si O Si O Si O O O Si O O O Si O O O Hf O O O Hf Hf Hf O O O Hf Hf O O O O O O O O O O O Hf O O Hf O Hf O Hf O O Hf Hf O O Hf O O Hf Hf Hf O O O O O Hf Hf Hf O O O O O O Hf O O O Hf Hf O O Hf Hf O O O Tb O O Nb Nb Tb Nb O Nb O O O O O O O O O Tb Tb O O O", "tags": "100011010110110101000100011010111101001101001011100110001101101100100010121122221211212212122221111112212112212121122112222121111212211211122212111111111111111111111111", "positions_angstrom": [[0.64, 6.851, 14.513], [0.661, 9.747, 8.009], [6.392, 0.08, 5.745], [7.056, 6.276, 7.634], [0.424, 0.933, 12.974], [6.543, 4.56, 9.558], [3.548, 4.322, 8.256], [5.208, 1.991, 13.129], [1.014, 5.761, 5.386], [2.357, 4.094, 14.361], [4.999, 4.412, 14.158], [2.032, 4.522, 5.685], [2.367, 5.34, 11.765], [6.921, 9.311, 9.745], [0.21, 8.219, 5.891], [8.762, 2.302, 9.358], [8.786, 9.761, 6.734], [3.53, 5.483, 9.363], [6.623, 9.384, 8.159], [3.448, 2.837, 8.904], [7.683, 5.137, 8.565], [6.03, 3.326, 13.567], [4.848, 4.446, 7.287], [6.923, 8.059, 5.809], [3.56, 4.6, 5.034], [10.293, 6.081, 9.341], [4.563, 4.068, 11.201], [0.083, 6.417, 7.798], [1.663, 9.977, 9.282], [8.781, 2.547, 7.759], [7.945, 0.021, 10.043], [2.912, 0.85, 12.08], [3.695, 4.452, 15.106], [2.164, 8.768, 10.17], [0.452, 0.403, 5.631], [8.425, 1.625, 11.982], [10.4, 6.648, 6.188], [6.131, 1.59, 6.312], [1.393, 2.867, 11.626], [10.404, 7.388, 10.282], [1.228, 3.154, 5.236], [1.37, 1.246, 11.665], [7.602, 1.926, 6.871], [0.953, 1.858, 6.198], [0.614, 4.818, 9.957], [5.069, 4.354, 5.68], [8.758, 5.689, 9.602], [7.791, 8.053, 10.323], [6.358, 2.161, 10.438], [2.431, 1.623, 6.807], [10.278, 2.245, 7.252], [3.938, 1.015, 13.362], [7.861, 1.548, 10.463], [3.51, 1.493, 7.999], [5.62, 2.829, 5.36], [5.017, 1.381, 7.465], [9.145, 7.862, 11.194], [6.086, 3.708, 10.84], [8.871, 6.285, 5.701], [3.783, 5.488, 10.976], [0.928, 0.592, 10.28], [7.275, 6.494, 6.043], [6.83, 3.941, 12.293], [1.071, 4.455, 11.461], [2.263, 4.556, 7.297], [8.531, 4.134, 7.627], [5.56, 9.531, 10.499], [10.399, 9.663, 6.564], [6.222, 5.468, 5.288], [3.064, 0.186, 8.808], [4.478, 6.799, 11.507], [7.186, 9.444, 6.624], [8.221, 6.469, 15.066], [4.018, 10.262, 23.622], [9.119, 7.515, 18.001], [9.357, 8.666, 19.489], [9.254, 2.616, 21.62], [7.514, 7.822, 23.576], [7.52, 10.265, 23.624], [5.765, 3.864, 23.204], [5.939, 2.834, 19.552], [7.517, 1.205, 22.099], [8.927, 5.163, 17.384], [7.516, 1.318, 19.943], [4.016, 2.57, 23.571], [7.52, 6.814, 16.874], [4.02, 6.45, 22.098], [9.267, 0.086, 21.81], [3.943, 1.392, 20.083], [4.014, 5.013, 23.63], [2.893, 7.418, 17.638], [2.26, 2.61, 21.619], [0.52, 5.009, 23.634], [9.262, 7.864, 21.618], [5.769, 0.087, 21.807], [3.541, 5.888, 15.833], [8.489, 2.291, 17.372], [5.674, 6.91, 17.932], [2.199, 3.418, 19.555], [7.672, 6.601, 20.027], [8.987, 0.325, 15.144], [5.77, 9.115, 23.196], [5.763, 2.613, 21.616], [4.056, 5.542, 17.812], [7.515, 5.014, 23.634], [9.301, 2.189, 19.384], [6.605, 4.845, 16.666], [0.51, 2.567, 23.574], [9.264, 3.864, 23.208], [5.543, 8.091, 19.572], [5.769, 5.334, 21.814], [3.828, 9.121, 19.611], [7.517, 6.453, 22.104], [4.067, 6.594, 19.995], [7.235, 9.176, 19.234], [2.271, 9.112, 23.197], [0.521, 6.447, 22.102], [8.906, 0.077, 13.066], [2.451, 2.135, 18.156], [2.276, 7.859, 21.612], [7.51, 2.571, 23.577], [4.024, 7.82, 23.57], [9.268, 5.337, 21.822], [2.18, 7.401, 19.445], [4.017, 1.201, 22.096], [9.174, 5.404, 19.313], [0.263, 6.669, 19.991], [5.522, 0.376, 15.841], [0.637, 1.327, 19.983], [0.526, 7.818, 23.568], [9.41, -0.016, 18.221], [2.269, 5.332, 21.812], [9.268, 9.116, 23.202], [7.798, 3.816, 19.527], [7.09, 8.774, 16.321], [0.518, 10.259, 23.627], [3.893, 1.533, 16.651], [2.502, 0.18, 19.21], [4.372, 4.009, 19.247], [2.265, 0.084, 21.808], [0.516, 1.199, 22.101], [2.266, 3.863, 23.204], [0.057, 3.826, 19.445], [5.77, 7.862, 21.612], [3.055, 10.365, 17.347], [7.146, 0.235, 17.573], [4.701, 7.999, 14.946], [7.2, 9.558, 13.46], [5.913, 9.333, 14.803], [8.055, 3.766, 16.202], [3.89, 8.834, 11.436], [9.688, 5.986, 13.932], [2.229, 5.249, 18.727], [10.324, 0.186, 16.427], [0.981, 9.118, 19.332], [9.53, 4.152, 15.008], [3.976, 3.632, 16.515], [4.444, 9.985, 13.442], [5.589, 1.774, 17.925], [8.94, 6.779, 12.41], [7.09, 2.938, 14.753], [0.686, 1.745, 16.165], [9.635, 9.186, 11.973], [0.722, 2.853, 14.213], [2.546, 7.864, 15.581], [0.852, 9.318, 15.921], [3.171, 1.463, 14.721], [0.017, 4.614, 12.697]]}, "notes_on_the_results": {"known_limit": "Where our DFT code holds a lanthanide's 4f shell in the core, it uses pslibrary's PAW files with an added f projector. That projector was set by agreement with VASP, so a repeat in VASP isn't wholly independent. "}, "run_times": ["melt and quench of 2 cells with the learned potential PET-MAD, 64 runs (168 atoms): 2,110 to 5,756 s each on 4 vCPUs (AMD EPYC, Intel Xeon).", "r²SCAN relaxation in our DFT code, 128 runs (168 atoms): 141 to 1,227 s each on 16 vCPUs (AMD EPYC, Intel Xeon).", "HSE06 single point in our DFT code, 4 runs (168 atoms): 643 to 1,823 s each on 16 vCPUs (AMD EPYC, Intel Xeon)."]}